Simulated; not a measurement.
{"formula": "C2H6N4O4PRb", "space_group": "Fdd2", "property": "surface energy and band edges", "of": {"face": "(0 1 1)", "terminations": ["O (out of ON), with H at 0.23 Å, H at 0.49 Å, N (out of NH) at 0.80 Å and P at 1.39 Å beneath it as cut", "H (out of NH), with N (out of ON) at 0.82 Å and O at 0.93 Å beneath it as cut"]}, "method": {"name": "r²SCAN+rVV10 on a slab", "program": "dft"}, "notes": ["The cut isn't flat, but goes round some atoms.", "The cut breaks 9.0 Rb–O (2.99 to 3.09 Å) bonds per nm², besides 6.8 H···O (1.86 to 1.89 Å) hydrogen bonds, for the two new faces together.", "The slab's two sides differ, so its energy and stress are their means, and any pair of numbers is in the order of the terminations.", "The slab is bare and stoichiometric. A learned potential (PET-OMat) chose its cut.", "The remaining notes are on the crystal's structure and ground state.", "The gap in r²SCAN+rVV10 is typically 20 to 30% too narrow, by our tests."], "caution": "Some of these results are doubtful; see the notes after them.", "structure": {"cell": {"a": 10.609, "b": 12.538, "c": 11.061}, "sites": [["Rb", "8a", 0, 0, -0.0008], ["C", "16b", 0.0845, 0.1375, 0.7157], ["P", "8a", 0, 0, 0.3196], ["O", "16b", 0.0129, 0.3608, 0.2801], ["O", "16b", 0.0295, 0.1008, 0.253], ["N", "16b", 0.0984, 0.2978, 0.9512], ["N", "16b", 0.1247, 0.229, 0.6607], ["H", "16b", 0.0312, 0.2929, 0.8866], ["H", "16b", 0.0715, 0.2941, 0.6839], ["H", "16b", 0.1113, 0.4792, 0.2317]], "relaxed_in": "r²SCAN+rVV10", "starting_structure": "a calculated one from the Materials Project", "slab": {"atoms": 180, "thickness_A": 20.7, "surface_cell": {"a": 8.36, "b": 10.61, "gamma": 90.0}}}, "values": {"mean_surface_energy_J_per_m2": null, "ionisation_energy_eV": null, "electron_affinity_eV": null}, "ground_state": {"method": "r²SCAN+rVV10", "program": "dft", "energy_above_hull_meV_per_atom": 21, "magnetic_order": "none"}, "notes_on_the_results": {"notes": ["As cut, the slab has an electric field inside, from a polar cut or from charge that passes between its sides, and it wasn't relaxed. Another termination of this face needn't have one. Such a field tilts a slab's levels, and makes its energy depend on its thickness. So its figures are unreliable, and none is given as a value."], "on_the_method": {"known_error": "None applies, since it gives no value."}}, "run_times": {"this_property": ["The learned potential PET-OMat, first guess at the structure, which DFT may not use (36 atoms): 18 s on 4 vCPUs (Intel Xeon).", "The learned potential PET-OMat, screening and relaxations of candidate slabs, 5 runs: from 4.2 min (at most 128 atoms, 1 face) to 8.9 min (at most 128 atoms, 8 faces) on 16 vCPUs (AMD EPYC), summing to 31 min.", "r²SCAN+rVV10 relaxation in a fixed cell, 4 runs (cell with vacuum): from 49 s (72 atoms, 9 k-points, 7 steps) to 94 s (180 atoms, 4 k-points, 8 steps) on 16 vCPUs, summing to 4.4 min.", "r²SCAN+rVV10 single point, 12 runs: from 20 s (72 atoms, 4 k-points, cell with vacuum) to 5.3 min (180 atoms, 42 k-points, cell with vacuum) on 16 vCPUs (AMD EPYC), summing to 18 min.", "r²SCAN+rVV10 single point, 4 runs (36 atoms, 36 k-points): 17 to 23 s each on 4 vCPUs (AMD EPYC), summing to 82 s.", "r²SCAN+rVV10 single point with band energies, 2 runs (cell with vacuum): 75 s (108 atoms, 9 k-points, bands at 20 k-points) and 2.5 min (180 atoms, 6 k-points, bands at 14 k-points) on 16 vCPUs (AMD EPYC).", "r²SCAN+rVV10 single point with band energies, 2 runs (36 atoms, bands at 1 k-point): 12 s (16 k-points) and 17 s (3×3×3 k-mesh) on 4 vCPUs (AMD EPYC).", "HSE06 single point with band energies (36 atoms, 16 k-points, bands at 5 k-points): 37 s on 16 vCPUs (AMD EPYC).", "HSE06 single point, 2 runs (4 k-points, cell with vacuum): 50 s (72 atoms) and 1.9 min (108 atoms) on 16 vCPUs (AMD EPYC).", "Together these used 16 vCPU-hours.", "These runs were for 4 cuts of its faces together."]}}